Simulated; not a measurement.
{"formula": "Mg10TiSnO8(BO3)4", "space_group": "C2/m", "property": "orbital make-up of the electronic states", "method": {"name": "r²SCAN, with Löwdin's projections of the states", "program": "our DFT code", "known_error": "In our tests on 61 crystals, our DFT code and VASP agreed within 0.05 eV on a centre and 1 point on a share nine times in ten, but another choice of orbitals often changes a share by 10 to 60% of itself, and typically moves a centre by 0.1 eV, or by 0.3 for an early metal's d and 0.7 for a metal's p."}, "notes": ["Our DFT code projects the states on free atoms' orbitals, made orthogonal by Löwdin's method, and our own script averages over energy, so counts and shares are approximate.", "A shell's centre is the mean energy of the middle 80% of its filled states, over all its element's atoms, and its marks are the means around their 10% and 90% points. Its count includes its share of the bonds, so a formally empty shell has one too.", "What a shell has below the lowest energy that is counted, as in the 2s bands of N, O and F, is left out, so its count can be short.", "Energies are from the valence-band top, and states are counted down to −12 eV, or −17 for Sn 5s. A shell may have gaps between its marks, so its centre is a mean and needn't be a level. Weight in a distant band can pull a mark far out, and the centre too.", "The shares of the highest filled and the lowest empty state are means over any states that are degenerate with them. Those within 0.3 eV can differ, since a flatter band nearby can outweigh that state.", "The rest of the states lies in shells that aren't named, such as most elements' outer s, or in no orbital, as between the atoms. Most metals' empty p shells aren't projected on, so their neighbours' counts and shares take in part of that weight.", "These states are calculated without spin–orbit coupling, which would split Sn 5p.", "The remaining notes are on the crystal's structure and ground state.", "In a wide-gap oxide of Ti, V, Nb, Ta, Mo or W, the gap in r²SCAN is typically 0 to 15% below the measured edge of absorption, by our tests."], "values": {"filled_shells": {"Ti 3d": {"electrons_per_atom": 1.9, "centre_eV": -2.75, "lower_mark_eV": -4.8, "upper_mark_eV": -1.2}, "Sn 5s": {"electrons_per_atom": 0.7, "centre_eV": -6.39, "lower_mark_eV": -13.1, "upper_mark_eV": -4.0}, "Sn 5p": {"electrons_per_atom": 0.9, "centre_eV": -3.61, "lower_mark_eV": -6.0, "upper_mark_eV": -1.9}, "B 2p": {"electrons_per_atom": 1.0, "centre_eV": -4.3, "lower_mark_eV": -5.4, "upper_mark_eV": -2.4}, "O 2p": {"electrons_per_atom": 5.2, "centre_eV": -2.19, "lower_mark_eV": -5.3, "upper_mark_eV": -0.4}}, "shares_within_0.3_eV_of_the_valence_band_top_percent": {"O 2p": 97, "the rest": 2}, "shares_within_0.3_eV_of_the_conduction_band_bottom_percent": {"Ti 3d": 82, "O 2p": 14, "B 2p": 1, "the rest": 3}, "shares_of_the_highest_filled_state_percent": {"O 2p": 98, "the rest": 2}, "shares_of_the_lowest_empty_state_percent": {"Ti 3d": 84, "O 2p": 12, "the rest": 4}}, "structure": {"cell": {"a": 18.596, "b": 6.065, "c": 15.418, "beta": 126.89}, "sites": [["Mg", "4g", 0, 0.24, 0], ["Mg", "4h", 0, 0.2482, 0.5], ["Mg", "4i", 0.0601, 0, 0.3823], ["Mg", "4i", 0.1776, 0, 0.1192], ["Mg", "4i", 0.2426, 0, 0.9977], ["Mg", "4i", 0.2465, 0, 0.4993], ["Mg", "8j", 0.1383, 0.2546, 0.7812], ["Mg", "8j", 0.1416, 0.2476, 0.2831], ["Ti", "4i", 0.4371, 0, 0.6134], ["Sn", "4i", 0.3222, 0, 0.8841], ["B", "4i", 0.0394, 0, 0.8577], ["B", "4i", 0.1799, 0, 0.637], ["B", "4i", 0.3159, 0, 0.3596], ["B", "4i", 0.4553, 0, 0.1404], ["O", "4i", 0.0468, 0, 0.2386], ["O", "4i", 0.0528, 0, 0.9561], ["O", "4i", 0.0941, 0, 0.5421], ["O", "4i", 0.1117, 0, 0.8532], ["O", "4i", 0.1896, 0, 0.7346], ["O", "4i", 0.2409, 0, 0.3578], ["O", "4i", 0.2562, 0, 0.6422], ["O", "4i", 0.3081, 0, 0.2651], ["O", "4i", 0.3814, 0, 0.1395], ["O", "4i", 0.4026, 0, 0.4586], ["O", "4i", 0.4481, 0, 0.0451], ["O", "4i", 0.4589, 0, 0.7615], ["O", "8j", 0.0163, 0.2679, 0.6426], ["O", "8j", 0.1228, 0.2539, 0.1439], ["O", "8j", 0.1532, 0.2641, 0.4244], ["O", "8j", 0.2321, 0.257, 0.0776]], "relaxed_in": "r²SCAN", "starting_structure": "a calculated one from the Materials Project"}, "ground_state": {"method": "r²SCAN", "program": "our DFT code", "energy_above_hull_meV_per_atom": 0, "magnetic_order": "none"}, "notes_on_the_results": {"notes": ["The remaining notes are on the crystal's structure and ground state.", "The crystal's relaxation began in space group P-1 with 72 atoms in the primitive cell, and ended within 0.03 Å of the higher symmetry of space group C2/m."]}, "run_times": {"this_property": ["Our DFT code, r²SCAN single point with density of states (72 atoms, 45 k-points, 300-point k-mesh for the density of states): 13 min on 16 vCPUs (Intel Xeon)."]}}